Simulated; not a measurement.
{"formula": "Cs2Nd2US6", "space_group": "C2/m", "property": "relaxed structure and formation energy", "method": {"name": "r²SCAN+rVV10", "program": "Our DFT code, and our DFT code for spin–orbit coupling", "known_error": "On compounds of Pa to Cm in our tests, with or without rVV10, it missed over 50 measured formation enthalpies by 0.07 to 0.08 eV per atom and 147 volumes by 2.2% on average. Its competing phases and elements may have used any of our builds. Put on one zero, their energies agreed within 0.13 meV per atom in nine of ten, but about one magnetic run in fifty ended in another state."}, "notes": ["A learned potential took the relaxation's first steps, and DFT finished it. No distortion of lower symmetry was looked for, except any that an order of spins or orbitals brings, so the crystal may be unstable against one.", "The values with spin–orbit coupling rest on a further run, with no atom moved and the spins started along c. All the others leave it out. With Pa to Cm we haven't tested the coupling's effect on the formation energy against measurement, and it can differ much between functionals and between programs.", "The hull is built from a list of measured and predicted phases of these elements, in the same method. Most of those were relaxed by a learned potential and then loosely by DFT, which in a few left the potential's cell as it was.", "A label such as S1 counts that element's sites, in the structure's order.", "The formation energy is relative to bcc Cs, double hcp Nd, α-U and orthorhombic S₈.", "Our list of phases has no other structure of this formula, so none was compared.", "Nd is calculated as trivalent, with its 4f electrons held in the core, so their moment and levels are left out. Its PAW file is pslibrary's, regenerated with an added f projector that was set by agreement with VASP.", "A partly filled 5f shell has several states in r²SCAN, and a calculation can end in one that is up to 0.1 eV per atom above the lowest, with another gap and another ranking of the magnetic orders.", "The moments on uranium are the spins alone, without the orbital moment, which opposes the spin and is usually as large or larger. The real moments on uranium, and their order, may be quite different, or they may vanish.", "Uranium has no stable isotope, so this crystal is radioactive.", "Its gap is called direct or indirect in the zone of the magnetic cell, which is twice as large as the crystal's primitive cell and folds its bands. r²SCAN puts the filled 5f levels of uranium too high and the empty ones too low, so the real gap may be much wider than r²SCAN's.", "r²SCAN+rVV10 can choose the wrong magnetic order, or give one to a crystal that really has none."], "caution": "Some of these results are doubtful; see the notes after them.", "structure": {"cell": {"a": 7.163, "b": 12.392, "c": 8.513, "beta": 106.72}, "sites": [["Cs", "4g", 0, 0.1697, 0], ["Nd", "4h", 0, 0.3335, 0.5], ["U", "2c", 0, 0, 0.5], ["S", "4i", 0.2565, 0, 0.3191], ["S", "8j", 0.2216, 0.1614, 0.6816]], "relaxed_in": "r²SCAN+rVV10", "before_relaxation": {"source": "a calculated one from the Alexandria database", "space_group": "C2/m", "cell": {"a": 7.206, "b": 12.431, "c": 8.606, "beta": 106.56}, "sites": [["Cs", "4g", 0, 0.1696, 0], ["Nd", "4h", 0, 0.3337, 0.5], ["U", "2c", 0, 0, 0.5], ["S", "4i", 0.2553, 0, 0.3215], ["S", "8j", 0.2196, 0.1604, 0.6789]]}}, "values": {"formation_energy_eV_per_atom": -2.038, "energy_above_hull_meV_per_atom": 18, "band_gap_eV": 0.85, "gap_is_direct": false, "least_direct_gap_eV": 0.86, "density_g_per_cm3": 4.52, "volume_Å3_per_atom": 32.9, "magnetic_order_without_4f_moments": "antiferromagnetic", "kind_of_order_is_decided_in_this_method": true, "net_moment_without_4f_moments_μB_per_formula_unit": 0.0, "formation_energy_with_spin_orbit_eV_per_atom": -2.04, "band_gap_with_spin_orbit_eV": 0.75, "dimensions_of_bonding": 3, "is_polar": false, "nearest_neighbours_Å": {"U–S": 2.72, "Nd–S": 2.84, "Cs–S": 3.51}, "neighbours": {"Cs": "6 S (4 at 3.51 and 2 at 3.55 Å)", "Nd": "6 S (2 at 2.84 and 4 at 2.85 Å) [NdS₆ octahedron, angles 82 to 96°]", "U": "6 S (2 at 2.72 and 4 at 2.74 Å) [US₆ octahedron, angles 86 to 94°]", "S1": "1 U at 2.72 Å, 2 Nd at 2.85 Å and 2 Cs at 3.51 Å", "S2": "1 U at 2.74 Å, 2 Nd at 2.84 and 2.85 Å and 2 Cs at 3.51 and 3.55 Å"}, "lowest_mixture_of_other_formulas": [{"formula": "CsNdS2", "space_group": "P6_3/mmc", "share_of_atoms": 0.485, "formation_energy_eV_per_atom": -2.136, "structure_is_from": "the Materials Project"}, {"formula": "Cs2U2S5", "space_group": "Cmce", "share_of_atoms": 0.273, "formation_energy_eV_per_atom": -1.762, "structure_is_from": "Alexandria"}, {"formula": "Nd2US5", "space_group": "Pnma", "share_of_atoms": 0.242, "formation_energy_eV_per_atom": -2.227, "structure_is_from": "the Materials Project"}], "energy_above_that_mixture_meV_per_atom": 18}, "notes_on_the_results": {"notes": ["The earlier builds can't add it with PAW files that hold 4f electrons in the core. The runs started from the ground state's moments, but not from its filling of the f orbitals, and may have ended in another. The two runs' gaps are 0.83 eV with the coupling and 0.92 eV without it, and the gap that is given adds that change to the ground state's own. The run with the coupling was started afresh, and also from the state without it. The starts ended within 0.1 meV per atom of each other, and the first is given. The spins' common axis was held where it started, and another may be lower in energy.", "Through its 6 S, Nd shares edges with 3 Nd and 3 U. Through its 6 S, U shares edges with 6 Nd. That count leaves out Cs.", "Formation energies here have false steps from one lanthanide to the next. The energy above the hull mostly cancels these steps. These calculations overstate the lanthanides' contraction. In our r²SCAN tests against measured cells, insulators' volumes were typically 2% too large with Pr or Nd and 1 to 2% too small with Dy to Tm, against 0.5% too large with Y, La or Lu.", "In its magnetic order, a distortion strains the crystal by up to 0.2%, which is averaged out in the structure that is given."]}, "run_times": {"relaxation_and_ground_state": ["The learned potential PET-OMat, first guess at the structure, which DFT may not use (11 atoms): 9 s on 4 vCPUs (AMD EPYC).", "Our DFT code, r²SCAN+rVV10 single point, 7 runs (11 atoms): from 17 s (32 k-points, light settings) to 43 s (42 k-points, spin-polarised, light settings) on 4 vCPUs (Intel Xeon), summing to 3.4 min.", "Our DFT code, r²SCAN+rVV10 single point, 8 runs (spin-polarised): from 9 s (22 atoms, 16 k-points, light settings) to 44 s (22 atoms, 64 k-points) on 16 vCPUs, summing to 3.1 min.", "Our DFT code, r²SCAN+rVV10 relaxation, 2 runs (spin-polarised): 1.9 min (11 atoms, 48 k-points, 5 steps) and 5.7 min (22 atoms, 32 k-points, 6 steps) on 16 vCPUs.", "Our DFT code, r²SCAN+rVV10 single point with band energies, 2 runs (22 atoms, 64 k-points, spin-polarised): 81 s (bands at 39 k-points) and 1.9 min (bands at 128 k-points) on 16 vCPUs (Intel Xeon).", "Our DFT code, r²SCAN+rVV10 single point with band energies (22 atoms, 18 k-points, bands at 14 k-points, spin-polarised): 30 s on 16 vCPUs (Intel Xeon).", "Our DFT code, r²SCAN+rVV10+SOC single point with band energies, 2 runs (22 atoms, 18 k-points, bands at 14 k-points, with a search for the band edges over many further k-points): 2.2 min and 2.7 min (after an SCF without the coupling) on 16 vCPUs (Intel Xeon).", "Together these used 5.4 vCPU-hours."]}}